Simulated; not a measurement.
{"formula": "VCoRhPt", "space_group": "Pmmm", "property": "magnetic moments under pressure", "method": {"name": "r²SCAN, from cells of slightly less and more volume with the shape and atoms relaxed, at 0 K", "program": "dft", "known_error": "In our tests of r²SCAN on three strongly magnetic metals, the net moment's fall with pressure was within 12% of the measured one in two of them, but three times too small in YFe₂, and in 29 crystals whose d ln m/d ln V was 1 or more, another meta-GGA found no magnetic order in half, and typically differed by a factor of two in the rest."}, "notes": ["The values leave out spin–orbit coupling.", "The remaining notes are on the crystal's structure and ground state.", "r²SCAN puts the magnetic metals Cr, Fe and Co too low in energy beside many of their compounds, so one that has been made can seem unstable, most of all where that element is among its competing phases.", "r²SCAN can give a metal moments that are too large, or that the real one lacks, and can choose the wrong order."], "values": {"log_moment_slope_with_log_volume": 2.07, "hydrostatic_bulk_modulus_GPa": 207}, "structure": {"cell": {"a": 3.675, "b": 3.796, "c": 3.827}, "sites": [["V", "1a", 0, 0, 0], ["Co", "1g", 0, 0.5, 0.5], ["Rh", "1f", 0.5, 0.5, 0], ["Pt", "1d", 0.5, 0, 0.5]], "relaxed_in": "r²SCAN", "starting_structure": "a calculated one from the Alexandria database"}, "ground_state": {"method": "r²SCAN", "program": "dft", "energy_above_hull_meV_per_atom": 13, "magnetic_order": "ferrimagnetic"}, "notes_on_the_results": {"notes": ["With 2% less and more volume (steps of 0.02 in ln V), and the shape and atoms relaxed, in the same magnetic order, the pressure changes by +4.28 and −3.99 GPa, which is a bulk modulus of 207 GPa. Each 1% of volume changes a by 0.26%, b by 0.48% and c by 0.26%.", "The integral of the spin density's size, which is 1.06 μB per atom, changes by −4.47% when squeezed and by +3.82% when stretched, so d ln m/d ln V is 2.07. The net moment changes by 0.000 and −0.003 μB per formula unit."]}, "run_times": {"this_property": ["r²SCAN relaxation in a fixed cell, 8 runs (4 atoms, 4,004 k-points, spin-polarised, 1 step): 17 to 22 s each on 16 vCPUs (AMD EPYC), summing to 2.5 min."]}}